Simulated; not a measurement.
{"formula": "Hf3TiC4", "space_group": "Cmmm", "property": "electric field gradients and quadrupole couplings", "method": {"name": "r²SCAN", "program": "dft", "known_error": "In our tests on 74 crystals, 83 quadrupole couplings of various elements lay typically 10% from the measured ones, and within 25% four times in five, though small ones can be far off."}, "notes": ["The gradients are for atoms at rest. Vzz is the tensor's principal value of largest size. A coupling is the size of eQVzz/h, for the isotope's tabulated quadrupole moment Q (Stone, IAEA, INDC(NDS)-0833, 2021). A site's number counts its element's sites in the structure's order.", "Spin–orbit coupling is left out, which can move the gradients at and beside Hf. In our tests it moved some heavy elements' by next to nothing, and Bi's in Bi₂Se₃ by over half."], "caution": "Some of these results are doubtful; see the notes after them.", "structure": {"cell": {"a": 6.461, "b": 9.138, "c": 3.235}, "sites": [["Hf", "2a", 0, 0, 0], ["Hf", "4f", 0.25, 0.25, 0.5], ["Ti", "2b", 0.5, 0, 0], ["C", "4h", 0.2571, 0, 0.5], ["C", "4i", 0, 0.2535, 0]], "relaxed_in": "r²SCAN", "starting_structure": "a calculated one from the Alexandria database"}, "values": {"sites": {"Hf1": {"Vzz_1e21_V_per_m2": 2.12, "asymmetry": 0.9, "isotope": "177Hf", "quadrupole_coupling_size_MHz": 173, "highest_NQR_line_MHz": 33.8}, "Hf2": {"Vzz_1e21_V_per_m2": 2.36, "asymmetry": 0.31, "isotope": "177Hf", "quadrupole_coupling_size_MHz": 192, "highest_NQR_line_MHz": 40.9}, "Ti": {"Vzz_1e21_V_per_m2": -0.43, "asymmetry": 0.86, "Vzz_axis": "along b (towards a neighbouring C)", "isotope": "49Ti", "quadrupole_coupling_size_MHz": 2.59, "highest_NQR_line_MHz": 0.51}, "C1": {"Vzz_1e21_V_per_m2": -0.33, "asymmetry": 0.18}, "C2": {"Vzz_1e21_V_per_m2": 0.33, "asymmetry": 0.04}}}, "ground_state": {"method": "r²SCAN", "program": "dft", "energy_above_hull_meV_per_atom": 39, "magnetic_order": "none"}, "notes_on_the_results": {"notes": ["At Hf1, Hf2, C1 and C2, a coarser mesh of k-points may change the gradient by up to a quarter, or by 0.04 × 10²¹ V/m² where it is small.", "Where the asymmetry is near 1, Vzz's sign and axis say little."]}, "run_times": {"this_property": ["r²SCAN single point with electric field gradients, 2 runs (8 atoms): 10 s (2,000 k-points) and 19 s (4,394 k-points) on 16 vCPUs (AMD EPYC)."]}}